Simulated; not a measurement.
{"formula": "AgCrZrS4", "space_group": "Imma", "property": "band gap", "method": {"name": "HSE06, without phonons or spin–orbit coupling", "program": "dft", "known_error": "In our tests on 44 magnetic insulators of 3d metals, HSE06 missed the measured gap, mostly an edge of absorption, by 0.7 eV on average, and was usually too wide."}, "notes": ["Whether the gap is direct is judged in the zone of the magnetic cell, which is twice as large as the crystal's primitive cell and folds its bands.", "HSE06 can open a false gap in a magnetic chalcogenide, pnictide or intermetallic compound of V, Cr, Fe, Co or Ni that is really a metal, or make a real gap far too wide: in one of our tests three times the measured one.", "The remaining notes are on the crystal's structure and ground state.", "r²SCAN can choose the wrong magnetic order, or give one to a crystal that really has none."], "caution": "The crystal's structure or ground state is in some doubt; see the notes after the results.", "structure": {"cell": {"a": 7.366, "b": 7.526, "c": 10.395}, "sites": [["Ag", "4e", 0, 0.25, 0.6388], ["Cr", "4c", 0.25, 0.25, 0.25], ["Zr", "4a", 0, 0, 0], ["S", "8h", 0, 0.0364, 0.2455], ["S", "8i", 0.2371, 0.25, 0.0138]], "relaxed_in": "r²SCAN", "starting_structure": "a calculated one from the Materials Project"}, "values": {"band_gap_eV": 1.41, "gap_type": "direct", "least_direct_gap_eV": 1.41}, "ground_state": {"method": "r²SCAN", "program": "dft", "energy_above_hull_meV_per_atom": 6, "band_gap_eV": 0.88, "magnetic_order": "antiferromagnetic"}, "notes_on_the_results": {"notes": ["The remaining notes are on the crystal's structure and ground state.", "Learned potentials relaxed some other structures of this formula and put them higher, and DFT didn't calculate them, so one may still be lower."]}, "run_times": {"this_property": ["HSE06 single point with band energies (28 atoms, 18 k-points, bands at 6 k-points, spin-polarised): 1.9 min on 32 vCPUs (AMD EPYC)."]}}